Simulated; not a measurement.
{"fragment": "Ni(dmap)2", "formula": "NiC10H24N2O2", "abbreviations": {"dmap": "1-dimethylamino-2-propoxide, C5H12NO"}, "face": "Ni(111)", "about": "Part of a network of reactions for the thermal atomic layer deposition of Ni on itself. The slab was cut from the crystal at rev-vdW-DF2's lattice (a = 3.497 Å), and is 6.1 Å thick, with its lowest 50% of atoms held. It's a magnet in rev-vdW-DF2, with up to 0.7 μB on an atom, and the learned potentials that proposed its structures take no spin. In rev-vdW-DF2's tests of this slab with Cl, CO and an adatom, a finer k-mesh than the energies' moved an energy of adsorption by up to 0.01 eV (0.8%), a wider cell (where the site was the same) by 0.007 eV (0.4%), and more held layers by 0.01 eV (0.6%), where the percentages are of those energies' mean size. r²SCAN+rVV10 makes the clean slab a stronger magnet than rev-vdW-DF2 does (0.81 μB an atom against 0.65), and can stand apart on it: counted from CH₄ and H₂, it puts a C atom 0.48 eV higher, against at most 0.13 on the pure metals without spin.", "method": "Plane-wave PAW DFT. rev-vdW-DF2 made the structures and vibrations, from starts that learned potentials proposed, and r²SCAN+rVV10, optB88-vdW and RPBE are single points on those structures. optB88-vdW is close kin to rev-vdW-DF2, so their agreement shows little, and RPBE has no dispersion, so it binds large fragments too weakly. A star marks what is adsorbed. Each fragment is alone in its cell on a clean face, where a film that grows is crowded and rough. Energies are electronic, with no zero-point energy unless they say so. The slab is Ni100, with its lowest 50 atoms held, in a cell of 1.32 nm² by 25 Å, with a dipole correction. Its k-mesh is 2×2 shifted for structures and 2×2 shifted for energies, which are extrapolated from a Gaussian smearing of 0.2 eV. Each energy had a search for lower electronic states. rev-vdW-DF2's also tested for a magnet, and the other methods have spin only where it found one. Free molecules and solids were relaxed in rev-vdW-DF2 too, in cells and meshes of their own, and each method has one cutoff for them and the slab. Atoms count as bonded within 1.22 times the sum of their covalent radii plus 0.1 Å, and hollows of different stacking aren't told apart. Wavenumbers are with the slab held still, so by the reduced mass the stretch of a bond to one of its atoms is too low, by up to about half where that atom is much the lighter.", "search": "The learned potential PET-MAD relaxed 112 starts, which were made by bringing the free molecule down onto the face, and as that could put its centre on the slab, 72 more that were docked. It then tried 96 changes to the lowest. Another learned potential relaxed 144 more starts. DFT relaxed 4 of the proposed structures.", "known_errors": ["Against 9 binding energies of H, O and small molecules on Ru, Rh and Ir, derived from measurements, the mean absolute error was 0.33 eV (29% of the mean size) in rev-vdW-DF2, 0.49 (43%) in r²SCAN+rVV10, 0.33 (29%) in optB88-vdW and 0.29 (25%) in RPBE. In rev-vdW-DF2, all of them were too strong. RPBE's error is mostly that of NH₃ and two alkanes, which it binds too weakly or not at all. In rev-vdW-DF2, 7 differences between them of over 0.2 eV (0.61 on average) were 25% off, and 100% had the right sign. So rev-vdW-DF2 missed our pass mark (0.2 eV and 25%, with differences under 50% off and 85% right in sign). Trends between faces are barely tested. No measured case had a halogen, a precursor or a large ligand, or was on Mo or a compound.", "In all 26 whole reactions that were checked against tabulated enthalpies (of metal halides, carbonyls and RuO₄), all four methods put the way from the gaseous precursor to the film too far uphill, by a mean 1.6 to 1.9 eV a molecule (47% to 57% of the mean size). Their spread doesn't show this error, and how it's shared among the steps is unknown.", "A random 75 early fragments were searched again, about three times as hard and from another seed. In rev-vdW-DF2 that found a state over 0.1 eV lower (3% of a mean formation energy) in 6 of them, by at most 0.8 eV. The larger ones among them had had about 50 to 65 starts on PET-MAD, where later ones have 112."], "adsorption_energy_eV": {"reaction": "Ni(dmap)2(g) → Ni(dmap)2*", "rev-vdW-DF2": -2.28, "r²SCAN+rVV10": -2.98, "optB88-vdW": -2.53, "RPBE": 0.22, "range": "3.20 eV, 160% of their mean size (0.70 eV without RPBE)", "signs": "differ, but only by RPBE's"}, "formation_energy_eV": {"reaction": "Ni(solid) + 10 CH4(g) + 2 H2O(g) + 2 NH3(g) → Ni(dmap)2* + 13 H2(g)", "rev-vdW-DF2": 7.53, "r²SCAN+rVV10": 7.85, "optB88-vdW": 7.03, "RPBE": 12.8, "range": "5.77 eV, 66% of their mean size (0.82 eV without RPBE)", "signs": "agree"}, "desorption": {"about": "Whole, by detailed balance with an ideal gas, assuming that every collision sticks with no barrier, on 15 sites a nm². It may react sooner. The adsorbate's atoms vibrate harmonically on a rigid slab, with imaginary modes and those under 50 cm⁻¹ raised to that, which understates the entropy of what is loosely bound.", "°C": [200, 300, 400], "rev-vdW-DF2_zero_point_change_on_adsorbing_eV": -0.07, "free_energy_of_adsorption_at_10_Pa_eV": {"rev-vdW-DF2": [-0.91, -0.63, -0.34], "r²SCAN+rVV10": [-1.61, -1.32, -1.03], "optB88-vdW": [-1.16, -0.87, -0.59]}, "log10_rate_constant_per_s": {"rev-vdW-DF2": [-6.0, -1.8, 1.1], "r²SCAN+rVV10": [-13.4, -7.9, -4.1], "optB88-vdW": [-8.7, -4.0, -0.8], "range": [7.4, 6.1, 5.2]}, "unbound_at_this_structure_or_too_weakly_bound_for_a_rate_in": ["RPBE"]}, "in_rev-vdW-DF2": {"bonded": "Ni to 2 Ni; O to 1 Ni (×2)", "bonds_to_the_slab_Å": {"Ni1–Ni(s)": [2.47, 2.47], "O8–Ni(s)": [1.97], "O27–Ni(s)": [1.97]}, "own_bonds_Å": {"C2–C6": 1.52, "Ni1–O8": 1.89, "C6–O8": 1.44, "C6–C9": 1.53, "Ni1–N12": 2.3, "C9–N12": 1.48, "N12–C13": 1.47, "N12–C17": 1.47, "C21–C25": 1.52, "Ni1–O27": 1.89, "C25–O27": 1.44, "C25–C28": 1.53, "Ni1–N31": 2.3, "C28–N31": 1.48, "N31–C32": 1.47, "N31–C36": 1.47}, "bader_charge_e": -0.2, "bader_charges_e": {"Ni1": 0.74, "C2": 0.01, "C6": 0.48, "O8": -1.0, "C9": 0.31, "N12": -0.94, "C13": 0.32, "C17": 0.29, "C21": 0.01, "C25": 0.48, "O27": -1.0, "C28": 0.31, "N31": -0.94, "C32": 0.28, "C36": 0.32}, "work_function_eV": {"clean": 5.34, "with_it": 3.53}, "d_band_centre_of_the_bonded_atoms_when_clean_eV": -1.46, "moment_of_the_cell_μB": {"clean": 64.57, "with_it": 64.7}, "largest_move_of_a_slab_atom_Å": 0.22, "wavenumbers_cm-1": "52 57 57 66 97 104 113 116 136 136 145 177 180 188 189 196 203 225 238 247 266 272 278 279 291 323 339 368 390 420 421 444 457 494 496 517 529 581 607 818 821 828 829 897 898 900 900 1002 1003 1011 1012 1033 1033 1061 1062 1072 1074 1105 1106 1138 1139 1165 1168 1235 1236 1248 1249 1270 1270 1294 1294 1332 1334 1347 1349 1371 1375 1399 1403 1406 1407 1412 1412 1413 1416 1420 1421 1431 1433 1444 1450 1453 1463 2664 2667 2850 2850 2868 2869 2878 2880 2890 2891 2909 2910 2964 2965 2991 2991 2993 2994 2999 3000 3004 3005 3050 3059", "poses_and_their_eV_above_it_on_the_structures_mesh": [["Ni to 2 Ni; O to 1 Ni (×2)", 0.0], ["Ni to 2 Ni; O to 1 Ni (×2)", 0.02]], "structure_Å": "Ni1 0.00 0.00 2.15; C2 2.74 -2.88 3.27; H3 3.40 -3.00 2.39; H4 3.22 -2.18 3.96; H5 2.64 -3.86 3.75; C6 1.38 -2.35 2.83; H7 0.93 -3.09 2.12; O8 1.54 -1.09 2.16; C9 0.44 -2.20 4.03; H10 0.24 -3.20 4.47; H11 0.94 -1.59 4.79; N12 -0.82 -1.53 3.65; C13 -1.54 -1.02 4.82; H14 -1.90 -1.85 5.46; H15 -0.89 -0.38 5.42; H16 -2.40 -0.43 4.47; C17 -1.73 -2.48 2.98; H18 -1.23 -2.95 2.12; H19 -2.04 -3.28 3.68; H20 -2.62 -1.95 2.62; C21 -2.74 2.88 3.27; H22 -2.64 3.87 3.75; H23 -3.40 2.99 2.39; H24 -3.22 2.18 3.97; C25 -1.38 2.35 2.83; H26 -0.93 3.09 2.12; O27 -1.54 1.09 2.17; C28 -0.44 2.20 4.03; H29 -0.24 3.20 4.47; H30 -0.94 1.59 4.79; N31 0.82 1.54 3.65; C32 1.73 2.48 2.98; H33 2.04 3.29 3.68; H34 1.23 2.95 2.12; H35 2.62 1.95 2.62; C36 1.54 1.02 4.82; H37 0.89 0.38 5.43; H38 2.40 0.43 4.47; H39 1.90 1.85 5.46; Ni(s) -0.62 -1.08 0.02; Ni(s) 0.64 1.07 0.02; Ni(s) 1.87 -1.09 0.22; Ni(s) -1.86 1.08 0.22"}, "run_times": ["a search for a fragment's poses with the learned potential PET-MAD (139 atoms): 2,435 s on 16 vCPUs (AMD EPYC).", "relaxations with a learned potential, and not DFT (139 atoms): 34 s on one shared H100.", "rev-vdW-DF2 relaxation of a slab, 5 runs (100 to 139 atoms): 535 to 3,108 s each on 16 vCPUs (AMD EPYC, Intel Xeon).", "rev-vdW-DF2 single point on a slab, with a search for lower electronic states, 3 runs (100 to 139 atoms): 261 to 577 s each on 16 vCPUs (AMD EPYC, Intel Xeon).", "r²SCAN+rVV10 single point on a slab, with a search for lower electronic states, 2 runs (100 to 139 atoms): 732 to 981 s each on 16 vCPUs (Intel Xeon).", "optB88-vdW single point on a slab, with a search for lower electronic states, 2 runs (100 to 139 atoms): 526 to 685 s each on 16 vCPUs (Intel Xeon).", "RPBE single point on a slab, with a search for lower electronic states, 2 runs (100 to 139 atoms): 372 to 389 s each on 16 vCPUs (Intel Xeon).", "rev-vdW-DF2 force constants of an adsorbate by finite differences in the DFT code, 7 runs (139 atoms): 1,628 to 6,054 s each on 16 vCPUs (AMD EPYC, Intel Xeon)."]}